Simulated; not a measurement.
{"step": "cyclo[CCHCHCHCH]* → CHCHCHCHC*", "face": "W(110)", "about": "Part of a network of reactions for the thermal atomic layer deposition of W on itself. The slab was cut from the crystal at rev-vdW-DF2's lattice (a = 3.172 Å), and is 6.7 Å thick, with its lowest 50% of atoms held. In rev-vdW-DF2's tests of this slab with Cl, CO and an adatom, a finer k-mesh than the energies' moved an energy of adsorption by up to 0.04 eV (2.1%), a wider cell (where the site was the same) by 0.010 eV (0.5%), and more held layers by 0.02 eV (0.8%), where the percentages are of those energies' mean size.", "method": "Plane-wave PAW DFT in our DFT code. rev-vdW-DF2 made the structures and vibrations, from starts that learned potentials proposed, and r²SCAN+rVV10, optB88-vdW and RPBE are single points on those structures. optB88-vdW is close kin to rev-vdW-DF2, so their agreement shows little, and RPBE has no dispersion, so it binds large fragments too weakly. A star marks what is adsorbed. Each fragment is alone in its cell on a clean face, where a film that grows is crowded and rough. Energies are electronic, with no zero-point energy unless they say so. The slab is W64, with its lowest 32 atoms held, in a cell of 1.14 nm² by 22.5 Å, with a dipole correction. Its k-mesh is 3×3 for structures and 3×3 for energies, which are extrapolated from a Gaussian smearing of 0.2 eV. Each energy had a search for lower electronic states. rev-vdW-DF2's also tested for a magnet, and the other methods have spin only where it found one. Wavenumbers are with the slab held still, so by the reduced mass the stretch of a bond to one of its atoms is too low, by up to about half where that atom is much the lighter. Reactants and products are each at their lowest found, and apart, from runs that aren't among those timed here. Atoms count as bonded within 1.22 times the sum of their covalent radii plus 0.1 Å, and hollows of different stacking aren't told apart.", "search": "The learned potential PET-MAD began 18 scans and 40 guesses with the bonds half made, and refined the lowest, which it also tried at 24 other places. Another learned potential climbed from 32 copies of the lowest tops. DFT tried 2 of the lowest paths, and a lower one may exist. Moves between sites and conformers are taken to be faster than the step. One calculator jumped between all these structures, which is the likely cause of any warning on its trajectory's energy.", "known_errors": ["Against 15 barriers of small molecules on Ru, Rh, Ir and NiAl, derived from measurements (three are those of functionals that match molecular beams, one of them RPBE), the mean absolute error was 0.41 eV (46% of the mean size) in rev-vdW-DF2, 0.50 (55%) in r²SCAN+rVV10, 0.35 (39%) in optB88-vdW and 0.16 (18%) in RPBE. On average rev-vdW-DF2 put the 7 from the gas 0.56 eV (77%) too low, the 5 splittings on the surface 0.29 eV (31%) too low and the 3 recombinations 0.28 eV (22%) too high. In rev-vdW-DF2, 29 differences between them of over 0.2 eV (0.87 on average) were 58% off, and 86% had the right sign. So rev-vdW-DF2 missed our pass mark (0.2 eV and 25%, with differences under 50% off and 85% right in sign). RPBE met it. Trends between faces are barely tested. No measured case had a halogen, a precursor or a large ligand, or was on Mo or a silicide.", "A random 162 steps were searched again on PET-MAD alone, about three times as hard and from another seed. In rev-vdW-DF2 its top was over 0.1 eV lower (about 14% of a typical barrier) in 24, and that much higher in 11. Only 10 of the lower ones were converged saddles that lead to the products, and those were at most 0.5 eV lower.", "As a test of the program alone, VASP made r²SCAN+rVV10 single points on the same structures for 1099 steps of smaller fragments without spin. Its barriers differed from our DFT code's by a mean 0.004 eV (0.6% of their mean size), and by at most 0.03."], "outcome": "The top is a saddle that was converged on DFT's forces, with a negative curvature along its mode. DFT relaxations from its two sides gave the structures before and after it. Those could stop at 0.05 eV/Å, so either may be a shelf and no true minimum.", "top_above_the_reactants_eV": {"rev-vdW-DF2": 0.41, "r²SCAN+rVV10": 0.45, "optB88-vdW": 0.42, "RPBE": 0.42, "range": "0.04 eV, 9% of their mean size (0.04 eV without RPBE)"}, "reaction_energy_eV": {"rev-vdW-DF2": -1.03, "r²SCAN+rVV10": -1.13, "optB88-vdW": -1.03, "RPBE": -1.02, "range": "0.11 eV, 10% of their mean size (0.10 eV without RPBE)", "signs": "agree"}, "rates": {"about": "By transition-state theory, at kT/h over the highest in free energy of the top and the two sides, with no tunnelling, diffusion or count of equivalent paths. Where two fragments meet, a constant is per site, and is to be multiplied by both coverages. The adsorbate's atoms vibrate harmonically on a rigid slab, with imaginary modes and those under 50 cm⁻¹ raised to that, which understates the entropy of what is loosely bound.", "°C": [200, 300, 400], "forward": {"rev-vdW-DF2_zero_point_change_to_the_top_eV": -0.08, "rev-vdW-DF2_prefactor_over_the_top_at_300_°C_per_s": "7.6e+12", "log10_rate_constant_per_s": {"rev-vdW-DF2": [9.3, 10.0, 10.5], "r²SCAN+rVV10": [8.9, 9.7, 10.2], "optB88-vdW": [9.2, 9.9, 10.4], "RPBE": [9.2, 9.9, 10.4], "range": [0.4, 0.3, 0.3], "range_without_RPBE": [0.4, 0.3, 0.3]}}, "backward": {"rev-vdW-DF2_zero_point_change_to_the_top_eV": -0.03, "rev-vdW-DF2_prefactor_over_the_top_at_300_°C_per_s": "7.7e+12", "log10_rate_constant_per_s": {"rev-vdW-DF2": [-2.1, 0.5, 2.4], "r²SCAN+rVV10": [-3.6, -0.7, 1.3], "optB88-vdW": [-2.3, 0.4, 2.3], "RPBE": [-2.1, 0.5, 2.4], "range": [1.5, 1.2, 1.1], "range_without_RPBE": [1.5, 1.2, 1.1]}}}, "in_rev-vdW-DF2": {"apart": {"cyclo[CCHCHCHCH]*": "C to 2 W (×3); C to 1 W (×2)", "CHCHCHCHC*": "C to 3 W (×2); C to 1 W (×3); H to 1 W"}, "along_the_path": {"before": {"eV_against_the_top_on_the_structures_mesh": -0.19, "parting_C1–C8_Å": 1.58, "bonded": "C to 3 W; C to 1 W (×3); C to 2 W"}, "top": {"eV_against_the_top_on_the_structures_mesh": 0.0, "parting_C1–C8_Å": 1.94, "bonded": "C to 3 W; C to 1 W (×3); C to 2 W"}, "after": {"eV_against_the_top_on_the_structures_mesh": -1.28, "parting_C1–C8_Å": 2.87, "bonded": "C to 3 W (×2); C to 1 W (×2); H to 1 W"}}, "at_the_top": {"bonds_to_the_slab_Å": {"C1–W(s)": [2.13, 2.26, 2.3], "C2–W(s)": [2.19], "C4–W(s)": [2.45], "C6–W(s)": [2.2], "C8–W(s)": [2.13, 2.39]}, "own_bonds_Å": {"C1–C2": 1.45, "C2–H3": 1.09, "C2–C4": 1.45, "C4–H5": 1.1, "C4–C6": 1.47, "C6–H7": 1.09, "C6–C8": 1.46, "C8–H9": 1.1}, "bader_charge_e": -1.51, "bader_charges_e": {"C1": -0.72, "C2": -0.16, "H3": 0.06, "C4": -0.19, "H5": 0.04, "C6": -0.21, "H7": 0.06, "C8": -0.44, "H9": 0.06}, "work_function_eV": {"clean": 5.02, "with_it": 4.48}, "d_band_centre_of_the_bonded_atoms_when_clean_eV": 0.0, "largest_move_of_a_slab_atom_Å": 0.17, "wavenumbers_cm-1": "349i 149 166 246 276 405 441 509 554 602 699 725 747 847 888 924 981 1030 1111 1117 1229 1272 1286 2929 3020 3057 3071", "structure_Å": "C1 0.00 0.00 1.53; C2 1.04 0.77 2.17; H3 0.85 1.69 2.73; C4 2.31 0.09 2.20; H5 3.20 0.53 2.67; C6 2.13 -1.37 2.27; H7 2.63 -1.93 3.06; C8 0.78 -1.75 1.87; H9 0.28 -2.48 2.54; W(s) -0.35 -1.69 0.06; W(s) -1.34 0.83 0.09; W(s) 1.51 0.88 0.03; W(s) 2.42 -1.82 0.14"}}, "run_times": ["a search for a fragment's poses with the learned potential PET-MAD (73 atoms): 387 s on 16 vCPUs (AMD EPYC).", "a search for a step's saddles with the learned potential PET-MAD (73 atoms): 277 s on 16 vCPUs (AMD EPYC).", "rev-vdW-DF2 search for a saddle and its ends in our DFT code, with the learned potential PET-MAD choosing the steps (73 atoms): 747 s on 16 vCPUs (AMD EPYC).", "rev-vdW-DF2 relaxation of a slab in our DFT code (64 atoms): 78 s on 16 vCPUs (Intel Xeon).", "rev-vdW-DF2 single point on a slab in our DFT code, with a search for lower electronic states, 3 runs (64 to 73 atoms): 35 to 337 s each on 16 vCPUs (AMD EPYC).", "r²SCAN+rVV10 single point on a slab in our DFT code, with a search for lower electronic states, 2 runs (64 to 73 atoms): 196 to 239 s each on 16 vCPUs (Intel Xeon).", "optB88-vdW single point on a slab in our DFT code, with a search for lower electronic states, 2 runs (64 to 73 atoms): 75 to 83 s each on 16 vCPUs (AMD EPYC, Intel Xeon).", "RPBE single point on a slab in our DFT code, with a search for lower electronic states, 2 runs (64 to 73 atoms): 36 to 58 s each on 16 vCPUs (AMD EPYC, Intel Xeon).", "searches for saddles and their ends with a learned potential, and not DFT (73 atoms): 23 s on one shared H100.", "rev-vdW-DF2 force constants of an adsorbate by finite differences in our DFT code, 2 runs (73 atoms): 851 to 1,098 s each on 16 vCPUs (AMD EPYC, Intel Xeon)."]}